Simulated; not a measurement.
{"formula": "LaCoO3", "space_group": "Pm-3m", "property": "lattice thermal conductivity", "of": {"temperature_K": 300}, "method": {"name": "harmonic phonons by finite displacements in r²SCAN+U", "program": "Our DFT code for the forces and phonopy 4.13 for the interpolation, with our own scripts for the force constants and sums", "known_error": "In our tests of r²SCAN, 11 of 136 crystals with a measured structure had an imaginary mode, and in 7 crystals whose lowest mode was at 20i to 73i cm⁻¹, VASP's lay within 9 cm⁻¹ of it."}, "notes": ["The remaining notes are on the crystal's structure and ground state.", "In a compound of low-spin Fe, Co or Ni without moments, the gap in r²SCAN+U can be too wide as well as too narrow."], "caution": "Some of these results are doubtful; see the notes after them.", "structure": {"cell": {"a": 3.793}, "sites": [["La", "1a", 0, 0, 0], ["Co", "1b", 0.5, 0.5, 0.5], ["O", "3c", 0, 0.5, 0.5]], "relaxed_in": "r²SCAN+U (U = 2.3 eV on Co)", "starting_structure": "a calculated one from the Materials Project"}, "values": {"conductivity_W_per_m_K": null}, "ground_state": {"method": "r²SCAN+U", "program": "our DFT code", "energy_above_hull_meV_per_atom": 42, "magnetic_order": "none"}, "notes_on_the_results": {"notes": ["No conductivity was calculated, since the Boltzmann equation needs every phonon to be real.", "There are imaginary modes at 3 of the 6 wavevectors that were calculated. The lowest calculated mode is 193i cm⁻¹ at R. It has 100% of its kinetic energy on O. O moves furthest. So the crystal would distort at 0 K, unless zero-point motion prevents it. Heat can make such a structure stable, which harmonic phonons can't show.", "The remaining notes are on the crystal's structure and ground state.", "The crystal lies 42 meV per atom above another structure of this formula, one from the Materials Project in space group R-3c."]}, "run_times": {"this_property": ["Our DFT code, r²SCAN+U single point, 10 runs: from 6 s (5 atoms, 8×8×8 k-mesh) to 29 s (10 atoms, 256 k-points) on 4 vCPUs (AMD EPYC), summing to 3.5 min.", "Our DFT code, r²SCAN+U single point, 6 runs (20 atoms, 128 k-points): 12 to 25 s each on 16 vCPUs (AMD EPYC), summing to 2.0 min.", "Our DFT code, r²SCAN+U DFPT permittivity and Born charges with their ground state (5 atoms, 500 k-points, further k-points of its own for the field's response): 33 s on 4 vCPUs (AMD EPYC).", "phonopy, phonon spectrum and thermal properties from given force constants (5 atoms): 2 s on 4 vCPUs (AMD EPYC).", "phonopy, phonon density of states from given force constants (5 atoms): 2 s on 4 vCPUs (AMD EPYC).", "Together these used 49 vCPU-minutes."]}}